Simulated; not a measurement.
{"formula": "MgRh2SnO6", "space_group": "R3", "property": "electronic permittivity and Born charges", "method": {"name": "HSE06 perturbation theory, with the ions held, on the structure from r²SCAN", "program": "dft", "known_error": "In our tests of HSE06 on 19 crystals without moments, the electronic permittivity was typically 2% from the measured one, and at worst 35% too low."}, "notes": ["The indices and the reflectance, at normal incidence, hold well below the gap and above the vibrations, and the polarisability is by Clausius and Mossotti's relation. A single permittivity is a mean over directions, and the single index and the reflectance follow from the mean electronic permittivity. The principal indices are listed lowest first, and the birefringence is their spread.", "Tensors have x along a and y in the plane of a and b, and a Born tensor is that of the atom at its site's listed position, with a row for each direction of the field. An element's sites are numbered in the structure's order.", "The structure's stability wasn't tested in HSE06.", "The values leave out spin–orbit coupling.", "The remaining notes are on the crystal's structure and ground state.", "In our tests on compounds of Rh, Ir, Pd, Pt or Au with oxygen or a halogen, the gap in r²SCAN was typically 30 to 50% narrower than HSE06's, which may itself be too wide."], "structure": {"cell": {"a": 5.208, "c": 13.91}, "sites": [["Mg", "3a", 0, 0, 0], ["Rh", "3a", 0, 0, 0.2031], ["Rh", "3a", 0, 0, 0.7028], ["Sn", "3a", 0, 0, 0.5009], ["O", "9b", 0.0363, 0.6701, 0.2721], ["O", "9b", 0.0356, 0.3656, 0.7731]], "relaxed_in": "r²SCAN", "starting_structure": "a calculated one from the Alexandria database"}, "values": {"electronic_permittivity": 5.86, "refractive_index": 2.42, "principal_refractive_indices": [2.408, 2.408, 2.446], "birefringence": 0.038, "reflectance_below_the_gap": 0.172, "electronic_polarisability_Å3_per_formula_unit": 16.1, "electronic_permittivity_tensor": [[5.8, 0, 0], [0, 5.8, 0], [0, 0, 5.98]], "born_charges_e": [{"site": "Mg", "mean": 2.22, "tensor": [[2.22, 0.1, 0], [-0.1, 2.22, 0], [0, 0, 2.22]]}, {"site": "Rh1", "mean": 2.45, "tensor": [[2.49, -0.63, 0], [0.63, 2.49, 0], [0, 0, 2.36]]}, {"site": "Rh2", "mean": 2.5, "tensor": [[2.25, 0.56, 0], [-0.56, 2.25, 0], [0, 0, 2.99]]}, {"site": "Sn", "mean": 4.05, "tensor": [[4.07, 0.17, 0], [-0.17, 4.07, 0], [0, 0, 3.99]]}, {"site": "O1", "mean": -1.81, "tensor": [[-2.17, 0.43, -0.65], [0.55, -1.34, 0.53], [-0.6, 0.69, -1.92]]}, {"site": "O2", "mean": -1.93, "tensor": [[-1.58, -0.11, 0.31], [-0.09, -2.27, -0.98], [0.49, -1.02, -1.94]]}]}, "ground_state": {"method": "r²SCAN", "program": "dft", "energy_above_hull_meV_per_atom": 19, "magnetic_order": "none"}, "run_times": {"this_property": ["HSE06 single point (10 atoms, 50 k-points): 9 s on 16 vCPUs (AMD EPYC).", "HSE06 DFPT permittivity and Born charges with their ground state (10 atoms, 50 k-points, further k-points of its own for the field's response): 34 s on 16 vCPUs (AMD EPYC).", "Together these used 11 vCPU-minutes."]}}